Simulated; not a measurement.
{"property": "how strain changes a hop's barrier", "host": "wurtzite BeO", "formula": "BeO", "defect": "an interstitial Ru", "symbol": "Ru_i", "method": "Plane-wave PAW DFT, in a supercell of 224 sites with one k-point away from Γ, Gaussian smearing of 0.01 eV and no symmetry, at 0 K and without vibrations, dispersion or spin–orbit coupling. The starts are the lowest form and the highest saddle of the lowest path for long-range travel that a search with elastic bands had found in r²SCAN, without strain and with an older build. r²SCAN relaxed the atoms to 0.005 eV/Å without strain, and to 0.01 at each strain of the series. The saddle, to twice those forces, came from a minimum-mode search that tested its curvature and order once but not its ends, and was mostly followed by relaxations across that mode and our own Newton steps along it. HSE06 and PBEsol each moved the atoms again, without strain. Each method has its own lattice and elastic constants, and its cutoff's middle is 570 eV in r²SCAN, 510 eV in HSE06 and 510 eV in PBEsol. Each relaxed cell was searched for lower electronic states, with an open shell's net spin held. A strained one starts from the unstrained structure and magnetic order, so another form may come lower under strain. Dipoles come from the stress less the perfect supercell's, averaged over the defect's own symmetry. Charged formation energies have Kumagai and Oba's correction, with r²SCAN's static permittivity and its slope in the strain. Their dipoles take the band edge's own slope, in place of the program's estimated offset. A barrier is a plain difference of energies.", "known_error": "This kind missed its check against measurements. The main methods missed five measured migration volumes, all small, by 93% of their mean size on average. Only one was in a host with a gap, germanium, where r²SCAN has the right sign but over twice the size. No saddle's anisotropy was checked. A migration volume can depend on the supercell's size, mostly in oxides and Ge. In r²SCAN a larger supercell changed 13 of 77 migration volumes by over 10% and 0.5 Å³, with a median of 19% among those. Ten of them were among the 32 in oxides, and two among the five in Ge.", "definitions": "Strain and stress are positive in tension. The conventional cell's a lies along x and its b in the plane of x and y, and tensors are listed as xx, yy, zz, yz, xz and xy. The elastic dipole is minus the formation energy's slope in the strain, with the atoms' chemical potentials fixed. The relaxation volume is that energy's slope in the pressure, where 1 Å³ is 6.24 meV/GPa. It's the crystal's change of volume at a fixed number of sites. An atom's listed neighbours are only its nearest, and may leave out bonds that are over about a tenth longer. A charged defect's values depend on where its electrons go, and have the Fermi level tied to the valence band's top unless they name the conduction band. Where a strain splits either edge, dipoles and slopes take its mean. The barrier is the saddle's energy over the lowest form's, which needn't lie beside it, and leaves out the defect's formation. The migration dipole is the saddle's less the mean over the lowest form's orientations, and a positive migration volume means that pressure raises the barrier. Under biaxial strain the crystal is a film on the named plane with a free face, and under uniaxial stress a bar along the named direction with free sides, both by linear elasticity. Slopes are for the printed orientation under each equivalent plane or direction. The series takes at each sign the one that lowers the energy most, as if the defect could turn, and does so for the form and the saddle separately, so it gives the easiest copy of this hop, which needn't be enough for long-range travel. The barrier's slopes hold only while a strain splits the lowest form's orientations by less than kT.", "notes": ["Another form lay within 0.15 eV of the lowest, and could fall below it under strain.", "This charge needn't be the stable one at a given Fermi level.", "Without strain, one such path runs only within one plane, or any equivalent one, and the search found none as low that spreads further.", "All the methods share a supercell and k-point that needn't have the host's symmetry. Where an unpaired electron has nearly equal orbitals to choose from, that can pick one or turn the dipole.", "At a biaxial strain of -2% in r²SCAN, the saddle may have changed its form, as an atom moved 0.23 Å and its energy is 37 meV lower than the stresses account for.", "At some strains the program doubted the state or energy of the saddle (changed_orbitals)."], "host_crystal": {"space_group": "P6_3mc", "a_b_c_Å": {"r²SCAN": [2.691, 2.691, 4.371], "HSE06": [2.684, 2.684, 4.357], "PBEsol": [2.692, 2.692, 4.371]}, "volume_per_atom_Å3": {"r²SCAN": 6.85, "HSE06": 6.8, "PBEsol": 6.86}, "bulk_modulus_GPa": {"r²SCAN": 225, "HSE06": 228, "PBEsol": 217}, "elastic_constants_in_r²SCAN_GPa": {"C11": 462, "C12": 125, "C13": 87, "C33": 501, "C44": 149, "C66": 168}, "band_gap_eV": {"r²SCAN": 8.56, "HSE06": 9.65, "PBEsol": 7.52}, "gap_under_pressure_meV_per_GPa": {"r²SCAN": 49.3, "HSE06": 50.0, "PBEsol": 48.1}}, "lowest_form": {"charge": 1, "net_spin_μB": 1, "structure_in_r²SCAN": {"point_group_within_0.04_Å": "m", "in_words": "One Ru lies between the sites, with 6 O at 2.05 to 2.30 Å, 3 Be at 2.11 Å and 3 Be at 2.40 to 2.41 Å. One Be lies between the sites, with 3 O at 1.52 to 1.67 Å and 1 Ru at 2.11 Å. A site of Be, which in the perfect crystal has 4 neighbours at a mean 1.65 Å, is empty, with 3 O at 1.74 to 1.78 Å and 1 O at 2.06 Å from its middle. The host's other largest moves are Be by 0.71 Å, Be by 0.70 Å, O by 0.41 Å and O by 0.36 Å. The largest moments, in μB, are 0.73 on Ru and 0.10 on O.", "nearest_atoms_Å": ["Be -0.50 -0.29 -0.69", "Ru 0.91 0.52 0.65", "O -1.82 -1.05 -0.57", "O 0.95 -1.10 -0.69", "O -0.48 1.38 -0.69", "O 2.25 -0.23 1.99", "O 0.92 2.07 1.99", "O -0.47 -0.27 2.11", "Be 2.40 -0.21 -0.66", "Be 1.01 2.19 -0.64", "O 2.46 1.43 -0.79", "Be -0.47 1.31 2.44", "Be 0.90 -1.07 2.44", "Be 2.32 1.34 2.42"]}, "Bader_charges_and_volumes_in_r²SCAN": "Ru +0.32 e and 13.6 Å³; Be +1.74 e and 1.4 Å³; the perfect host's Be +1.76 e and 1.4 Å³; the perfect host's O -1.76 e and 12.3 Å³", "elastic_dipole_eV": {"r²SCAN": [24.9, 21.6, 48.8, -2.2, -3.7, 2.9], "HSE06": [25.1, 21.9, 47.7, -2.1, -3.7, 2.8], "PBEsol": [24.3, 21.0, 44.9, -2.1, -3.6, 2.9]}, "relaxation_volume_Å3": {"r²SCAN": 22.6, "HSE06": 22.2, "PBEsol": 22.1}, "relaxation_volume_with_the_Fermi_level_at_the_conduction_band_Å3": {"r²SCAN": 30.5, "HSE06": 30.2, "PBEsol": 29.8}}, "saddle": {"charge": 1, "net_spin_μB": 1, "structure_in_r²SCAN": {"point_group_within_0.04_Å": "1", "in_words": "One Ru lies between the sites, with 2 O at 1.91 to 1.92 Å, 1 Be at 1.94 Å, 1 O at 2.16 Å, 2 Be at 2.19 to 2.27 Å and 2 Be at 2.48 to 2.59 Å. One Be lies between the sites, with 3 O at 1.52 to 1.64 Å, 1 Ru at 1.94 Å and 2 Be at 1.99 to 2.10 Å. A site of Be, which in the perfect crystal has 4 neighbours at a mean 1.65 Å, is empty, with 1 O at 1.70 Å, 1 O at 2.01 Å and 2 O at 2.18 to 2.24 Å from its middle. The host's other largest moves are O by 0.60 Å, O by 0.54 Å, O by 0.39 Å and Be by 0.35 Å. The largest moments, in μB, are 0.81 on Ru.", "nearest_atoms_Å": ["Be -0.20 -0.54 -0.86", "Ru 0.22 0.61 0.66", "O -1.60 -1.07 -0.56", "O -0.06 -0.10 -2.42", "O 1.33 -0.92 -0.40", "O 0.00 -0.21 2.37", "O 0.01 2.01 -0.63", "Be -1.63 -0.99 -2.17", "Be 1.44 -0.90 -2.10", "Be 0.03 1.55 2.63", "Be 1.41 2.47 0.15", "Be -1.41 2.38 0.09", "Be 2.69 -0.04 0.22"]}, "Bader_charges_and_volumes_in_r²SCAN": "Ru +0.35 e and 14.2 Å³; Be +1.70 e and 1.4 Å³", "elastic_dipole_eV": {"r²SCAN": [22.6, 30.2, 39.2, -1.5, 5.9, 5.2], "HSE06": [22.6, 29.9, 39.0, -1.6, 5.7, 5.0], "PBEsol": [21.5, 27.4, 37.4, -1.8, 6.1, 5.7]}, "relaxation_volume_Å3": {"r²SCAN": 21.9, "HSE06": 21.4, "PBEsol": 21.2}, "relaxation_volume_with_the_Fermi_level_at_the_conduction_band_Å3": {"r²SCAN": 29.8, "HSE06": 29.5, "PBEsol": 28.9}}, "hop": {"largest_moves_between_its_ends": "Ru by (-1.2, 0.1, 0.0) Å", "barrier_eV": {"r²SCAN": 1.19, "HSE06": 1.26, "PBEsol": 1.15}, "migration_dipole_eV": {"r²SCAN": [-0.6, 6.9, -9.6, -1.5, 5.9, 5.2], "HSE06": [-1.0, 6.3, -8.7, -1.6, 5.7, 5.0], "PBEsol": [-1.2, 4.7, -7.5, -1.8, 6.1, 5.7]}, "migration_volume_Å3": {"r²SCAN": -0.8, "HSE06": -0.8, "PBEsol": -1.0}, "slopes_of_the_barrier": {"meV_per_%_of_biaxial_strain": {"(0 0 1)": {"r²SCAN": -96, "HSE06": -85, "PBEsol": -64}}, "meV_per_%_of_strain_under_uniaxial_stress": {"[1 0 0]": {"r²SCAN": 11, "HSE06": 14, "PBEsol": 13}, "[1 1 0]": {"r²SCAN": -116, "HSE06": -109, "PBEsol": -104}, "[0 1 0]": {"r²SCAN": -3, "HSE06": 0, "PBEsol": 20}}}, "classical_rates_with_an_assumed_prefactor_of_1e13_per_s": {"at_400_°C": {"log10_of_hops_per_s": {"r²SCAN": 4.1, "HSE06": 3.6, "PBEsol": 4.4}, "factor_at_1_GPa_of_pressure": {"r²SCAN": 1.1, "HSE06": 1.1, "PBEsol": 1.1}, "range_of_the_methods_in_decades": 0.8}}}, "agreement_of_the_methods": "Each of the defect's volumes and slopes has 3 methods. Of the 9 that aren't close to zero, they differ on the sign of 1 (the uniaxial slope for the barrier on [0 1 0]), and their range is a median 10% of the largest size.", "series_in_r²SCAN": {"hydrostatic_pressure": {"volume_change_%": [-1.5, 0.0, 1.5], "pressure_GPa": [3.47, 0.0, -3.27], "lowest_form": {"mean_distance_from_Ru_to_its_5_nearest_O_Å": [2.085, 2.094, 2.102]}, "saddle": {"mean_distance_from_Ru_to_its_2_nearest_O_Å": [1.91, 1.915, 1.921]}, "barrier_eV": [1.175, 1.192, 1.208]}, "biaxial_strain_on_(0 0 1)": {"strain_%": [-2.0, -1.0, 0.0, 1.0, 2.0], "stress_GPa": [-12.19, -5.82, 0.0, 5.32, 10.16], "volume_change_per_unit_strain": 1.65, "lowest_form": {"mean_distance_from_Ru_to_its_5_nearest_O_Å": [2.078, 2.086, 2.094, 2.102, 2.112]}, "saddle": {"mean_distance_from_Ru_to_its_2_nearest_O_Å": [1.918, 1.909, 1.915, 1.92, 1.932]}, "barrier_eV": [1.362, 1.291, 1.192, 1.098, 0.984]}, "uniaxial_stress_along_[1 0 0]_unless_another_is_named": {"strain_%": [-1.0, 0.0, 1.0], "stress_GPa": [-4.33, 0.0, 4.08], "volume_change_per_unit_strain": 0.62, "lowest_form": {"direction": ["[0 1 0]", null, "[1 0 0]"], "mean_distance_from_Ru_to_its_5_nearest_O_Å": [2.089, 2.094, 2.096]}, "saddle": {"direction": ["[1 0 0]", null, "[1 1 0]"], "mean_distance_from_Ru_to_its_2_nearest_O_Å": [1.914, 1.915, 1.916]}, "barrier_eV": [1.223, 1.192, 1.097]}}, "run_times": ["r²SCAN relaxation and search for lower states of the perfect supercell, in the DFT code (224 atoms): 176 s on 8 vCPUs (AMD EPYC).", "r²SCAN relaxation and search for lower states, in the DFT code (225 atoms): 316 s on 8 vCPUs (AMD EPYC 9755).", "r²SCAN relaxations and searches for lower states under strain of the perfect supercell, in the DFT code, 5 runs (224 atoms): 192 to 613 s each on 8 vCPUs (AMD EPYC).", "r²SCAN relaxations and searches for lower states under strain, in the DFT code (225 atoms): 2,438 s on 8 vCPUs (AMD EPYC 9755).", "r²SCAN saddle search and search for lower states, in the DFT code (225 atoms): 6,170 s on 8 vCPUs (AMD EPYC 9755).", "r²SCAN saddle searches and searches for lower states under strain, in the DFT code (225 atoms): 18,994 s on 8 vCPUs (AMD EPYC).", "HSE06 relaxation and search for lower states of the perfect supercell, in the DFT code (224 atoms): 24 s on one H200.", "HSE06 relaxation and search for lower states, in the DFT code (225 atoms): 31 s on one H100.", "HSE06 saddle search and search for lower states, in the DFT code (225 atoms): 381 s on one H100.", "PBEsol relaxation and search for lower states of the perfect supercell, in the DFT code (224 atoms): 72 s on 8 vCPUs (AMD EPYC).", "PBEsol relaxation and search for lower states, in the DFT code (225 atoms): 238 s on 8 vCPUs (AMD EPYC 9755).", "PBEsol saddle search and search for lower states, in the DFT code (225 atoms): 2,446 s on 8 vCPUs (AMD EPYC 9755)."]}